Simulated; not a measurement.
{"formula": "BaGe2S5", "space_group": "Fd-3m", "property": "electric field gradients and quadrupole couplings", "method": {"name": "r²SCAN+rVV10", "program": "dft", "known_error": "In our tests on 74 crystals, 83 quadrupole couplings of various elements lay typically 10% from the measured ones, and within 25% four times in five, though small ones can be far off."}, "notes": ["The gradients are for atoms at rest. Vzz is the tensor's principal value of largest size. A coupling is the size of eQVzz/h, for the isotope's tabulated quadrupole moment Q (Stone, IAEA, INDC(NDS)-0833, 2021). A site's number counts its element's sites in the structure's order.", "The remaining notes are on the crystal's structure and ground state.", "The gap in r²SCAN+rVV10 is typically 20 to 30% too narrow, by our tests."], "structure": {"origin_choice": 2, "cell": {"a": 14.936}, "sites": [["Ba", "16c", 0, 0, 0], ["Ge", "32e", 0.2913, 0.2913, 0.2913], ["S", "32e", 0.2083, 0.2083, 0.2083], ["S", "48f", 0.4501, 0.125, 0.125]], "relaxed_in": "r²SCAN+rVV10", "starting_structure": "a measured one from the Crystallography Open Database"}, "values": {"sites": {"Ba": {"Vzz_1e21_V_per_m2": -13.7, "asymmetry": 0.0, "isotope": "137Ba", "quadrupole_coupling_size_MHz": 78.0, "highest_NQR_line_MHz": 39.0}, "Ge": {"Vzz_1e21_V_per_m2": -5.07, "asymmetry": 0.0, "isotope": "73Ge", "quadrupole_coupling_size_MHz": 24.1, "highest_NQR_line_MHz": 4.01}, "S1": {"Vzz_1e21_V_per_m2": 15.8, "asymmetry": 0.0, "Vzz_axis": "along ⟨111⟩ (towards a neighbouring Ge)", "isotope": "33S", "quadrupole_coupling_size_MHz": 26.6, "highest_NQR_line_MHz": 13.3}, "S2": {"Vzz_1e21_V_per_m2": -18.7, "asymmetry": 0.34, "Vzz_axis": "along ⟨110⟩", "isotope": "33S", "quadrupole_coupling_size_MHz": 31.4, "highest_NQR_line_MHz": 16.0}}}, "ground_state": {"method": "r²SCAN+rVV10", "program": "dft", "energy_above_hull_meV_per_atom": 0, "magnetic_order": "none"}, "notes_on_the_results": {"notes": ["By Löwdin's projections, S1's p orbital along the axis of Vzz holds 1.26 electrons, and the two across it 1.72 each on average; S2's p orbital along the axis of Vzz holds 1.83 electrons, and the two across it 1.36 each on average. These counts move charge from anions to cations, so they compare only between sites with like neighbours, and to about 0.03 electron. In our tests such counts followed large changes of a gradient, but not always those of about 10%."]}, "run_times": {"this_property": ["r²SCAN+rVV10 single point with electric field gradients (32 atoms, 4×4×4 k-mesh): 12 s on 16 vCPUs (AMD EPYC).", "r²SCAN+rVV10 single point (32 atoms, 4×4×4 k-mesh): 22 s on 16 vCPUs (AMD EPYC).", "Together these used 9.1 vCPU-minutes."]}}